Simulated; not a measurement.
{"formula": "Na2ZnP2O7", "space_group": "P4_2/mnm", "property": "infrared spectrum", "method": {"name": "r²SCAN, from the harmonic vibrations at Γ and the Born charges", "program": "dft", "known_error": "In our tests of r²SCAN on 200 measured infrared and Raman lines of 41 crystals, half of the frequencies were within 1.6% and nine in ten within 7%, soft ones worst, but no intensity was compared with a measurement."}, "notes": ["By symmetry, the optical modes are 10A1g + 8B1g + 11B2g + 18Eg, seen in Raman spectra alone; 10A2u + 19Eu, seen in infrared spectra alone; and 6A1u + 7A2g + 10B1u + 5B2u, seen in neither.", "Only a few kinds of bond are examined in naming a mode's motion, so it may also stretch others.", "The lines are at their harmonic, transverse frequencies, and a negative one is imaginary. Stability away from Γ wasn't calculated. Intensities are areas, averaged over directions and for a mole of the formula as it's written. A relative one has the largest as 100, and is null where symmetry forbids the line. Brackets give the direction of the field that is absorbed. Only the main shares of the kinetic energy are given.", "The remaining notes are on the crystal's structure and ground state.", "A real form can lie above another if it is made at high pressure or temperature. DFT can also misrank two forms, as r²SCAN puts rutile above anatase, and hcp Co above bcc.", "The gap in r²SCAN is typically 20 to 30% too narrow, by our tests."], "caution": "Some of these results are doubtful; see the notes after them.", "structure": {"cell": {"a": 7.717, "c": 10.242}, "sites": [["Na", "4f", 0.1442, 0.1442, 0], ["Na", "4g", 0.3066, 0.6934, 0], ["Zn", "4d", 0, 0.5, 0.25], ["P", "8j", 0.3612, 0.3612, 0.2096], ["O", "4e", 0, 0, 0.3476], ["O", "8j", 0.3633, 0.3633, 0.3561], ["O", "16k", 0.0808, 0.692, 0.3547]], "relaxed_in": "r²SCAN", "starting_structure": "a calculated one from the Materials Project"}, "values": {"infrared_active_lines": 29, "strongest_line_cm-1": null, "as_calculated_for_the_unstable_structure": {"strongest_line_cm-1": 1079, "its_intensity_km_per_mol": 1632, "total_intensity_km_per_mol": 6061, "highest_polar_longitudinal_frequency_cm-1": 1235, "lines": [{"frequency_cm-1": -91, "symmetry": "Eg", "relative_intensity": null, "raman_active": true, "kinetic_energy": "O 92%", "motion": "bends P₂O₇ groups"}, {"frequency_cm-1": -66, "symmetry": "Eu (⊥ c)", "relative_intensity": 2, "raman_active": false, "kinetic_energy": "O 90%", "motion": "bends P₂O₇ groups"}, {"frequency_cm-1": 19, "symmetry": "Eg", "relative_intensity": null, "raman_active": true, "kinetic_energy": "O 47%, Zn 26%, P 26%", "motion": "shifts P₂O₇ groups"}, {"frequency_cm-1": 24, "symmetry": "A2g", "relative_intensity": null, "raman_active": false, "kinetic_energy": "Na 85%"}, {"frequency_cm-1": 31, "symmetry": "B1g", "relative_intensity": null, "raman_active": true, "kinetic_energy": "Na 88%"}, {"frequency_cm-1": 66, "symmetry": "Eu (⊥ c)", "relative_intensity": 3, "raman_active": false, "kinetic_energy": "Na 91%"}, {"frequency_cm-1": 78, "symmetry": "B1g", "relative_intensity": null, "raman_active": true, "kinetic_energy": "Na 53%, Zn 35%"}, {"frequency_cm-1": 78, "symmetry": "A1u", "relative_intensity": null, "raman_active": false, "kinetic_energy": "Zn 64%, O 36%"}, {"frequency_cm-1": 83, "symmetry": "A2g", "relative_intensity": null, "raman_active": false, "kinetic_energy": "Na 74%, O 22%"}, {"frequency_cm-1": 88, "symmetry": "Eg", "relative_intensity": null, "raman_active": true, "kinetic_energy": "O 47%, Na 20%, P 17%"}, {"frequency_cm-1": 91, "symmetry": "B2u", "relative_intensity": null, "raman_active": false, "kinetic_energy": "O 83%, P 17%", "motion": "turns P₂O₇ groups"}, {"frequency_cm-1": 101, "symmetry": "Eu (⊥ c)", "relative_intensity": 1, "raman_active": false, "kinetic_energy": "Na 51%, Zn 23%, O 16%"}, {"frequency_cm-1": 104, "symmetry": "Eg", "relative_intensity": null, "raman_active": true, "kinetic_energy": "O 42%, Zn 26%, P 24%", "motion": "shifts P₂O₇ groups"}, {"frequency_cm-1": 107, "symmetry": "A1u", "relative_intensity": null, "raman_active": false, "kinetic_energy": "O 74%, P 20%", "motion": "turns P₂O₇ groups"}, {"frequency_cm-1": 108, "symmetry": "Eu (⊥ c)", "relative_intensity": 0, "raman_active": false, "kinetic_energy": "Na 83%"}, {"frequency_cm-1": 113, "symmetry": "B2g", "relative_intensity": null, "raman_active": true, "kinetic_energy": "Zn 56%, O 27%"}, {"frequency_cm-1": 118, "symmetry": "Eg", "relative_intensity": null, "raman_active": true, "kinetic_energy": "O 57%, Zn 24%"}, {"frequency_cm-1": 124, "symmetry": "Eu (⊥ c)", "relative_intensity": 9, "raman_active": false, "kinetic_energy": "Na 39%, O 29%, Zn 17%"}, {"frequency_cm-1": 127, "symmetry": "B1g", "relative_intensity": null, "raman_active": true, "kinetic_energy": "O 39%, Na 27%, Zn 19%"}, {"frequency_cm-1": 138, "symmetry": "B1u", "relative_intensity": null, "raman_active": false, "kinetic_energy": "O 42%, Na 34%, P 25%", "motion": "shifts P₂O₇ groups"}, {"frequency_cm-1": 140, "symmetry": "Eu (⊥ c)", "relative_intensity": 0, "raman_active": false, "kinetic_energy": "O 42%, Zn 27%, Na 23%"}, {"frequency_cm-1": 140, "symmetry": "A2u (∥ c)", "relative_intensity": 2, "raman_active": false, "kinetic_energy": "Na 94%"}, {"frequency_cm-1": 141, "symmetry": "B1g", "relative_intensity": null, "raman_active": true, "kinetic_energy": "O 49%, Na 31%"}, {"frequency_cm-1": 144, "symmetry": "A2u (∥ c)", "relative_intensity": 3, "raman_active": false, "kinetic_energy": "Na 40%, O 32%, Zn 26%"}, {"frequency_cm-1": 145, "symmetry": "B1u", "relative_intensity": null, "raman_active": false, "kinetic_energy": "Na 66%, O 22%"}, {"frequency_cm-1": 146, "symmetry": "A1g", "relative_intensity": null, "raman_active": true, "kinetic_energy": "Na 57%, O 28%, P 15%"}, {"frequency_cm-1": 146, "symmetry": "Eg", "relative_intensity": null, "raman_active": true, "kinetic_energy": "Na 63%, O 25%"}, {"frequency_cm-1": 150, "symmetry": "A2g", "relative_intensity": null, "raman_active": false, "kinetic_energy": "O 49%, Na 38%", "motion": "turns P₂O₇ groups"}, {"frequency_cm-1": 158, "symmetry": "Eu (⊥ c)", "relative_intensity": 7, "raman_active": false, "kinetic_energy": "O 68%, Zn 17%"}, {"frequency_cm-1": 160, "symmetry": "A1g", "relative_intensity": null, "raman_active": true, "kinetic_energy": "Na 96%"}, {"frequency_cm-1": 161, "symmetry": "B2g", "relative_intensity": null, "raman_active": true, "kinetic_energy": "Na 89%"}, {"frequency_cm-1": 162, "symmetry": "Eg", "relative_intensity": null, "raman_active": true, "kinetic_energy": "Na 88%"}, {"frequency_cm-1": 179, "symmetry": "B2g", "relative_intensity": null, "raman_active": true, "kinetic_energy": "Na 60%, O 33%"}, {"frequency_cm-1": 182, "symmetry": "Eu (⊥ c)", "relative_intensity": 4, "raman_active": false, "kinetic_energy": "Na 83%"}, {"frequency_cm-1": 189, "symmetry": "A2u (∥ c)", "relative_intensity": 11, "raman_active": false, "kinetic_energy": "Na 30%, Zn 29%, O 24%"}, {"frequency_cm-1": 196, "symmetry": "B1u", "relative_intensity": null, "raman_active": false, "kinetic_energy": "O 52%, Na 39%"}, {"frequency_cm-1": 206, "symmetry": "A1g", "relative_intensity": null, "raman_active": true, "kinetic_energy": "O 43%, Na 32%, P 26%", "motion": "shifts P₂O₇ groups"}, {"frequency_cm-1": 210, "symmetry": "B2g", "relative_intensity": null, "raman_active": true, "kinetic_energy": "O 30%, P 26%, Zn 25%"}, {"frequency_cm-1": 211, "symmetry": "B2u", "relative_intensity": null, "raman_active": false, "kinetic_energy": "O 99%", "motion": "bends P₂O₇ groups"}, {"frequency_cm-1": 217, "symmetry": "A2u (∥ c)", "relative_intensity": 0, "raman_active": false, "kinetic_energy": "O 64%, Na 19%", "motion": "bends P₂O₇ groups"}, {"frequency_cm-1": 227, "symmetry": "A1u", "relative_intensity": null, "raman_active": false, "kinetic_energy": "O 84%, Zn 16%", "motion": "bends P₂O₇ groups"}, {"frequency_cm-1": 227, "symmetry": "A2g", "relative_intensity": null, "raman_active": false, "kinetic_energy": "O 96%", "motion": "bends P₂O₇ groups"}, {"frequency_cm-1": 234, "symmetry": "B1g", "relative_intensity": null, "raman_active": true, "kinetic_energy": "O 87%", "motion": "bends P₂O₇ groups"}, {"frequency_cm-1": 235, "symmetry": "B1u", "relative_intensity": null, "raman_active": false, "kinetic_energy": "Na 60%, O 35%"}, {"frequency_cm-1": 238, "symmetry": "A1g", "relative_intensity": null, "raman_active": true, "kinetic_energy": "O 74%", "motion": "bends P₂O₇ groups"}, {"frequency_cm-1": 240, "symmetry": "B2g", "relative_intensity": null, "raman_active": true, "kinetic_energy": "O 60%, Na 24%", "motion": "bends P₂O₇ groups"}, {"frequency_cm-1": 254, "symmetry": "Eg", "relative_intensity": null, "raman_active": true, "kinetic_energy": "Zn 53%, O 39%"}, {"frequency_cm-1": 265, "symmetry": "Eu (⊥ c)", "relative_intensity": 5, "raman_active": false, "kinetic_energy": "O 47%, Zn 43%"}, {"frequency_cm-1": 301, "symmetry": "B1u", "relative_intensity": null, "raman_active": false, "kinetic_energy": "O 92%", "motion": "bends P₂O₇ groups"}, {"frequency_cm-1": 308, "symmetry": "Eg", "relative_intensity": null, "raman_active": true, "kinetic_energy": "O 79%, P 15%", "motion": "bends P₂O₇ groups"}, {"frequency_cm-1": 311, "symmetry": "A1g", "relative_intensity": null, "raman_active": true, "kinetic_energy": "O 94%", "motion": "bends P₂O₇ groups"}, {"frequency_cm-1": 317, "symmetry": "A2u (∥ c)", "relative_intensity": 0, "raman_active": false, "kinetic_energy": "O 87%", "motion": "bends P₂O₇ groups"}, {"frequency_cm-1": 318, "symmetry": "Eu (⊥ c)", "relative_intensity": 4, "raman_active": false, "kinetic_energy": "O 75%, P 16%", "motion": "bends P₂O₇ groups"}, {"frequency_cm-1": 322, "symmetry": "Eg", "relative_intensity": null, "raman_active": true, "kinetic_energy": "O 74%, Zn 21%"}, {"frequency_cm-1": 324, "symmetry": "B2g", "relative_intensity": null, "raman_active": true, "kinetic_energy": "O 86%", "motion": "bends P₂O₇ groups"}, {"frequency_cm-1": 331, "symmetry": "Eu (⊥ c)", "relative_intensity": 4, "raman_active": false, "kinetic_energy": "O 76%, Zn 16%"}, {"frequency_cm-1": 436, "symmetry": "A1u", "relative_intensity": null, "raman_active": false, "kinetic_energy": "O 85%", "motion": "bends P₂O₇ groups"}, {"frequency_cm-1": 460, "symmetry": "B1g", "relative_intensity": null, "raman_active": true, "kinetic_energy": "O 87%", "motion": "bends P₂O₇ groups"}, {"frequency_cm-1": 469, "symmetry": "B2u", "relative_intensity": null, "raman_active": false, "kinetic_energy": "O 75%, P 25%", "motion": "bends P₂O₇ groups"}, {"frequency_cm-1": 470, "symmetry": "Eg", "relative_intensity": null, "raman_active": true, "kinetic_energy": "O 91%", "motion": "bends P₂O₇ groups"}, {"frequency_cm-1": 486, "symmetry": "A2g", "relative_intensity": null, "raman_active": false, "kinetic_energy": "O 73%, P 27%", "motion": "bends P₂O₇ groups"}, {"frequency_cm-1": 488, "symmetry": "Eu (⊥ c)", "relative_intensity": 29, "raman_active": false, "kinetic_energy": "O 90%", "motion": "bends P₂O₇ groups"}, {"frequency_cm-1": 492, "symmetry": "A2u (∥ c)", "relative_intensity": 2, "raman_active": false, "kinetic_energy": "O 97%", "motion": "bends P₂O₇ groups"}, {"frequency_cm-1": 496, "symmetry": "A1u", "relative_intensity": null, "raman_active": false, "kinetic_energy": "O 62%, P 37%", "motion": "bends P₂O₇ groups"}, {"frequency_cm-1": 499, "symmetry": "B1g", "relative_intensity": null, "raman_active": true, "kinetic_energy": "O 62%, P 37%", "motion": "bends P₂O₇ groups"}, {"frequency_cm-1": 501, "symmetry": "B1u", "relative_intensity": null, "raman_active": false, "kinetic_energy": "O 100%", "motion": "bends P₂O₇ groups"}, {"frequency_cm-1": 509, "symmetry": "B2u", "relative_intensity": null, "raman_active": false, "kinetic_energy": "O 84%, P 16%", "motion": "bends P₂O₇ groups"}, {"frequency_cm-1": 510, "symmetry": "Eg", "relative_intensity": null, "raman_active": true, "kinetic_energy": "O 56%, P 42%", "motion": "bends P₂O₇ groups"}, {"frequency_cm-1": 511, "symmetry": "B2g", "relative_intensity": null, "raman_active": true, "kinetic_energy": "O 97%", "motion": "bends P₂O₇ groups"}, {"frequency_cm-1": 513, "symmetry": "A1g", "relative_intensity": null, "raman_active": true, "kinetic_energy": "O 99%", "motion": "bends P₂O₇ groups"}, {"frequency_cm-1": 515, "symmetry": "A2g", "relative_intensity": null, "raman_active": false, "kinetic_energy": "O 89%", "motion": "bends P₂O₇ groups"}, {"frequency_cm-1": 516, "symmetry": "Eu (⊥ c)", "relative_intensity": 23, "raman_active": false, "kinetic_energy": "O 59%, P 37%", "motion": "bends P₂O₇ groups"}, {"frequency_cm-1": 545, "symmetry": "Eg", "relative_intensity": null, "raman_active": true, "kinetic_energy": "O 71%, P 26%", "motion": "bends P₂O₇ groups"}, {"frequency_cm-1": 553, "symmetry": "Eu (⊥ c)", "relative_intensity": 0, "raman_active": false, "kinetic_energy": "O 72%, P 25%", "motion": "bends P₂O₇ groups"}, {"frequency_cm-1": 593, "symmetry": "Eg", "relative_intensity": null, "raman_active": true, "kinetic_energy": "O 81%, P 15%", "motion": "bends P₂O₇ groups"}, {"frequency_cm-1": 616, "symmetry": "Eu (⊥ c)", "relative_intensity": 1, "raman_active": false, "kinetic_energy": "O 83%", "motion": "bends P₂O₇ groups"}, {"frequency_cm-1": 628, "symmetry": "B1u", "relative_intensity": null, "raman_active": false, "kinetic_energy": "O 71%, P 29%", "motion": "bends P₂O₇ groups"}, {"frequency_cm-1": 630, "symmetry": "A2u (∥ c)", "relative_intensity": 8, "raman_active": false, "kinetic_energy": "O 78%, P 19%", "motion": "bends P₂O₇ groups"}, {"frequency_cm-1": 638, "symmetry": "A1g", "relative_intensity": null, "raman_active": true, "kinetic_energy": "O 72%, P 28%", "motion": "bends P₂O₇ groups"}, {"frequency_cm-1": 653, "symmetry": "B2g", "relative_intensity": null, "raman_active": true, "kinetic_energy": "O 75%, P 22%", "motion": "bends P₂O₇ groups"}, {"frequency_cm-1": 685, "symmetry": "B1u", "relative_intensity": null, "raman_active": false, "kinetic_energy": "P 53%, O 47%", "motion": "stretches P–O symmetrically"}, {"frequency_cm-1": 692, "symmetry": "A2u (∥ c)", "relative_intensity": 3, "raman_active": false, "kinetic_energy": "P 58%, O 42%", "motion": "stretches P–O symmetrically"}, {"frequency_cm-1": 704, "symmetry": "A1g", "relative_intensity": null, "raman_active": true, "kinetic_energy": "O 52%, P 48%", "motion": "stretches P–O symmetrically"}, {"frequency_cm-1": 716, "symmetry": "B2g", "relative_intensity": null, "raman_active": true, "kinetic_energy": "O 52%, P 48%", "motion": "stretches P–O symmetrically"}, {"frequency_cm-1": 905, "symmetry": "Eg", "relative_intensity": null, "raman_active": true, "kinetic_energy": "O 80%, P 20%", "motion": "stretches P–O"}, {"frequency_cm-1": 919, "symmetry": "Eu (⊥ c)", "relative_intensity": 86, "raman_active": false, "kinetic_energy": "O 79%, P 21%", "motion": "stretches P–O"}, {"frequency_cm-1": 1010, "symmetry": "Eg", "relative_intensity": null, "raman_active": true, "kinetic_energy": "O 99%", "motion": "stretches P–O"}, {"frequency_cm-1": 1015, "symmetry": "Eu (⊥ c)", "relative_intensity": 6, "raman_active": false, "kinetic_energy": "O 99%", "motion": "stretches P–O"}, {"frequency_cm-1": 1025, "symmetry": "A2u (∥ c)", "relative_intensity": 1, "raman_active": false, "kinetic_energy": "O 82%, P 17%", "motion": "stretches P–O symmetrically"}, {"frequency_cm-1": 1030, "symmetry": "B1u", "relative_intensity": null, "raman_active": false, "kinetic_energy": "O 84%, P 16%", "motion": "stretches P–O symmetrically"}, {"frequency_cm-1": 1038, "symmetry": "B2g", "relative_intensity": null, "raman_active": true, "kinetic_energy": "O 80%, P 19%", "motion": "stretches P–O symmetrically"}, {"frequency_cm-1": 1041, "symmetry": "A1g", "relative_intensity": null, "raman_active": true, "kinetic_energy": "O 82%, P 18%", "motion": "stretches P–O symmetrically"}, {"frequency_cm-1": 1059, "symmetry": "A1u", "relative_intensity": null, "raman_active": false, "kinetic_energy": "O 59%, P 41%", "motion": "stretches P–O antisymmetrically"}, {"frequency_cm-1": 1063, "symmetry": "Eg", "relative_intensity": null, "raman_active": true, "kinetic_energy": "O 56%, P 44%", "motion": "stretches P–O antisymmetrically"}, {"frequency_cm-1": 1078, "symmetry": "B1g", "relative_intensity": null, "raman_active": true, "kinetic_energy": "O 59%, P 41%", "motion": "stretches P–O antisymmetrically"}, {"frequency_cm-1": 1079, "symmetry": "Eu (⊥ c)", "relative_intensity": 100, "raman_active": false, "kinetic_energy": "O 56%, P 44%", "motion": "stretches P–O antisymmetrically"}, {"frequency_cm-1": 1129, "symmetry": "B2u", "relative_intensity": null, "raman_active": false, "kinetic_energy": "O 58%, P 42%", "motion": "stretches P–O antisymmetrically"}, {"frequency_cm-1": 1153, "symmetry": "Eg", "relative_intensity": null, "raman_active": true, "kinetic_energy": "O 56%, P 44%", "motion": "stretches P–O antisymmetrically"}, {"frequency_cm-1": 1161, "symmetry": "A2g", "relative_intensity": null, "raman_active": false, "kinetic_energy": "O 58%, P 42%", "motion": "stretches P–O antisymmetrically"}, {"frequency_cm-1": 1167, "symmetry": "B1u", "relative_intensity": null, "raman_active": false, "kinetic_energy": "O 56%, P 44%", "motion": "stretches P–O antisymmetrically"}, {"frequency_cm-1": 1177, "symmetry": "Eu (⊥ c)", "relative_intensity": 3, "raman_active": false, "kinetic_energy": "O 57%, P 43%", "motion": "stretches P–O antisymmetrically"}, {"frequency_cm-1": 1179, "symmetry": "A2u (∥ c)", "relative_intensity": 53, "raman_active": false, "kinetic_energy": "O 55%, P 45%", "motion": "stretches P–O antisymmetrically"}, {"frequency_cm-1": 1192, "symmetry": "A1g", "relative_intensity": null, "raman_active": true, "kinetic_energy": "O 56%, P 44%", "motion": "stretches P–O antisymmetrically"}, {"frequency_cm-1": 1241, "symmetry": "B2g", "relative_intensity": null, "raman_active": true, "kinetic_energy": "O 55%, P 45%", "motion": "stretches P–O antisymmetrically"}]}}, "ground_state": {"method": "r²SCAN", "program": "dft", "energy_above_hull_meV_per_atom": 9, "magnetic_order": "none"}, "notes_on_the_results": {"notes": ["The second strongest line, at 919 cm⁻¹, is 86% as strong as the strongest, so a small error could make them change places. No line or strength counts as a value, since the structure is unstable.", "The Born charges, as means over directions and each element's atoms, are 1.15 for Na, 2.03 for Zn, 3.20 for P and −1.53 for O. A line's dipole needn't follow from the mean Born charges, since their principal values run from 1.34 to 2.38 for Zn and from −3.36 to −0.94 for O.", "An imaginary frequency means that in r²SCAN the crystal would distort along that vibration. Moving the atoms along the vibration at 91i cm⁻¹ would lower the space group to P2_1/c or C2/m, or further, depending on how its components are combined.", "The remaining notes are on the crystal's structure and ground state.", "The crystal lies 9 meV per atom above another structure of this formula, one from the Materials Project in space group P2_1/c."]}, "run_times": {"this_property": ["r²SCAN DFPT Γ-point phonons, permittivity and Born charges with their ground state (48 atoms, 3×3×3 k-mesh, further k-points of its own for the field's response): 3.6 min on 16 vCPUs (Intel Xeon)."]}}